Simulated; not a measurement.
{"material": "amorphous Sr₀.₇La₀.₃O₀.₇N₀.₃ on monolayer WS₂", "family": "amorphous insulators on monolayer channels", "design": {"channel": "WS2", "host": "Sr", "guest": "La", "share": 0.3, "nitrogen": 0.3}, "what": "one periodic stack of amorphous Sr₀.₇La₀.₃O₀.₇N₀.₃ and monolayer WS₂, with two interfaces", "formula": "La16Sr38W12H8N18O39S24", "method": "A stack is periodic, with one perfect trigonal prismatic sheet of 12 formula units between the two faces of a film of the insulator. The film was melted and quenched alone by the learned potential PET-MAD, with every mass set to 25 u, and four hydrogens on each face, which extra anions balance (two H₂O in an oxide). Restraints kept it within 21 Å, the anions apart, and each hydrogen on an anion near its face. That potential, with D3's dispersion, laid the sheet on the film and set the stack's height. Then r²SCAN+rVV10 relaxed its atoms for up to about eight steps at Γ, and r²SCAN at one other k-point lined up the sheet and the film's middle by the potentials at their atoms. The insulator's edges are medians over 6 cells of the glass alone, which PET-MAD quenched and r²SCAN relaxed. They are from PBE0 with 1/ε∞ of exact exchange, in one snapshot of PET-MAD's zero-point and 300 K vibrations. The sheet is cut from the 2H crystal, as r²SCAN+rVV10 relaxes that. Its edges are the free sheet's in HSE06, each moved as spin–orbit coupling moves r²SCAN's. The code is our DFT code, but for the crystal, the spin–orbit shifts and the glass's ε∞, which are VASP's.", "check_against_measurements": {"summary": "This method failed its check, against 20 barriers for holes by photoemission on MoS₂ and WS₂ of one or more layers. A change of insulator was 1.31 eV off (root mean square), where 0.5 was allowed and predicting no change gives 1.28. The values were 1.0 eV off, and the worst, one each of TiO₂ and ZnO, 2.5 eV. Three changes of channel on silica were 0.95 eV off, against 0.57. Six conduction edges by internal photoemission were from 0.4 eV too low to 1.4 eV too high. These figures are from before hydrogen was tethered to the anions in the melt. The channel's gap, which the barrier for electrons subtracts, is unchecked, as are the density, the permittivity and the bonds.", "properties": {}}, "caveats": ["The barriers rest on the dipoles of the film's faces, which the potential and the assumed amount of hydrogen set, and the standard errors leave that out. The potential feels no long-range field, and nothing keeps a film unpolarised. So a stack's barriers are for the film's middle, between faces whose own can differ by 2 eV. An insulator that is grown on a sheet may meet it quite differently, and its screening of the sheet's gap isn't included.", "A stack has a gap if r²SCAN gives it over 0.3 eV at its one k-point. The others are averaged in, and the mean is unsound if they are the majority.", "By our own rule, a cell is partly crystallised if its cations' strongest Bragg peak is over half a perfect crystal's. Glassy ones have 0.15 to 0.4 of it, and some lie between.", "The hybrid's gaps of these glasses can miss those of real films by about 2 eV either way. Silica's is 9.9 eV against a measured 8.9 (Afanas'ev and Stesmans, 2000).", "The quick quench leaves defects in some films, such as molecules of water, or silicon with under four anions."], "caution": "Some of these results are doubtful; see the notes after them.", "this_stack": {"electron_barrier_ev": null, "hole_barrier_ev": null, "r2scan_gap_at_one_k_point_ev": 0.021}, "mean_of_all_stacks": {"electron_barrier_ev": null, "hole_barrier_ev": null, "percent_with_a_gap": 0.0}, "partly_crystallised": false, "strongest_bragg_peak_of_the_cations": 0.392, "closest_pair_across_without_hydrogen": {"atoms": "S–Sr", "angstrom": 3.01}, "hydrogens_on_no_anion": 0, "oxygens_with_two_or_more_hydrogens": 0, "quench_ps": 15.0, "structure_from_learned_potential": {"lattice_angstrom": [[10.97, 0.0, 0.0], [-5.485, 9.5, 0.0], [0.0, 0.0, 27.163]], "sites_fractional": [["W", 0.1578, 0.6618, 0.0474], ["S", 0.8234, 0.3278, 0.9895], ["S", 0.8258, 0.3292, 0.1039], ["W", 0.3243, 0.9953, 0.0489], ["S", 0.9921, 0.6631, 0.9893], ["S", 0.9916, 0.6607, 0.1054], ["W", 0.1585, 0.1627, 0.0489], ["S", 0.8263, 0.829, 0.9902], ["S", 0.8234, 0.828, 0.1041], ["W", 0.3229, 0.4938, 0.0478], ["S", 0.9921, 0.1606, 0.9908], ["S", 0.9898, 0.1629, 0.1052], ["W", 0.4921, 0.8313, 0.0483], ["S", 0.1588, 0.4957, 0.9892], ["S", 0.1567, 0.4947, 0.1049], ["W", 0.4902, 0.3281, 0.0476], ["S", 0.1582, 0.9967, 0.9916], ["S", 0.1568, 0.9948, 0.1067], ["W", 0.6582, 0.6611, 0.0471], ["S", 0.3234, 0.3273, 0.9904], ["S", 0.3257, 0.33, 0.1065], ["W", 0.8233, 0.9957, 0.0477], ["S", 0.4892, 0.6625, 0.9913], ["S", 0.4921, 0.6625, 0.1044], ["W", 0.6574, 0.1609, 0.0478], ["S", 0.3257, 0.8304, 0.9908], ["S", 0.3236, 0.8277, 0.106], ["W", 0.8261, 0.4968, 0.0468], ["S", 0.4892, 0.1607, 0.9906], ["S", 0.4927, 0.1637, 0.1061], ["W", 0.992, 0.8276, 0.0482], ["S", 0.6575, 0.4939, 0.9892], ["S", 0.657, 0.4939, 0.1041], ["W", 0.9925, 0.3293, 0.0469], ["S", 0.6578, 0.9959, 0.99], ["S", 0.6584, 0.9964, 0.106], ["O", 0.7705, 0.9141, 0.879], ["O", 0.0144, 0.665, 0.7138], ["N", 0.8253, 0.1956, 0.5248], ["Sr", 0.4217, 0.3957, 0.5269], ["Sr", 0.9646, 0.2644, 0.2513], ["La", 0.8249, 0.7046, 0.5656], ["Sr", 0.384, 0.1849, 0.4216], ["O", 0.8839, 0.9466, 0.4308], ["O", 0.9613, 0.3743, 0.6919], ["Sr", 0.1578, 0.8934, 0.3402], ["O", 0.2646, 0.1756, 0.3404], ["Sr", 0.8497, 0.9163, 0.6832], ["La", 0.3258, 0.9473, 0.5211], ["O", 0.2173, 0.3181, 0.583], ["O", 0.8088, 0.6459, 0.8496], ["O", 0.9975, 0.8292, 0.272], ["La", 0.5586, 0.6015, 0.6516], ["Sr", 0.3048, 0.1308, 0.254], ["La", 0.8137, 0.4697, 0.6667], ["Sr", 0.7517, 0.1803, 0.731], ["O", 0.87, 0.1475, 0.7956], ["O", 0.7172, 0.1464, 0.2291], ["N", 0.4967, 0.411, 0.8616], ["N", 0.2615, 0.6293, 0.4825], ["N", 0.2207, 0.9148, 0.8794], ["Sr", 0.2318, 0.4938, 0.8604], ["O", 0.4707, 0.6847, 0.8334], ["N", 0.8168, 0.5666, 0.4902], ["O", 0.8951, 0.9664, 0.5801], ["La", 0.0074, 0.8144, 0.4563], ["N", 0.6473, 0.2573, 0.4023], ["N", 0.0876, 0.8546, 0.5414], ["La", 0.672, 0.9505, 0.5608], ["O", 0.4421, 0.1912, 0.534], ["O", 0.5164, 0.9702, 0.7598], ["La", 0.4596, 0.4551, 0.7808], ["O", 0.9368, 0.5049, 0.5934], ["La", 0.7249, 0.3812, 0.2064], ["O", 0.0816, 0.131, 0.2184], ["N", 0.9115, 0.4708, 0.2622], ["La", 0.71, 0.4011, 0.8518], ["O", 0.9724, 0.437, 0.8657], ["O", 0.7854, 0.624, 0.2041], ["N", 0.3069, 0.6072, 0.2156], ["O", 0.5784, 0.9231, 0.3581], ["Sr", 0.9659, 0.8818, 0.8689], ["N", 0.2726, 0.5668, 0.3479], ["Sr", 0.003, 0.4658, 0.3523], ["Sr", 0.3799, 0.7042, 0.7507], ["Sr", 0.0056, 0.4897, 0.506], ["Sr", 0.3811, 0.8213, 0.4163], ["O", 0.232, 0.4404, 0.7701], ["Sr", 0.1383, 0.7395, 0.6348], ["N", 0.3337, 0.9099, 0.2806], ["Sr", 0.4377, 0.9022, 0.8474], ["O", 0.4254, 0.8745, 0.5796], ["La", 0.8008, 0.6138, 0.2928], ["Sr", 0.4286, 0.4422, 0.3287], ["O", 0.7143, 0.0043, 0.6514], ["Sr", 0.0226, 0.5002, 0.7715], ["Sr", 0.4685, 0.1774, 0.7379], ["Sr", 0.4435, 0.2342, 0.6269], ["Sr", 0.6084, 0.1342, 0.3165], ["N", 0.2369, 0.9286, 0.433], ["Sr", 0.8736, 0.1661, 0.8833], ["O", 0.0082, 0.3365, 0.4286], ["Sr", 0.1708, 0.8906, 0.7545], ["La", 0.3097, 0.1894, 0.8772], ["Sr", 0.627, 0.7461, 0.4608], ["O", 0.9321, 0.6553, 0.3734], ["O", 0.8081, 0.6934, 0.6535], ["O", 0.9517, 0.9146, 0.7756], ["La", 0.0871, 0.1723, 0.7734], ["Sr", 0.0327, 0.1494, 0.5143], ["Sr", 0.3462, 0.6344, 0.566], ["O", 0.6432, 0.2291, 0.6537], ["Sr", 0.8707, 0.8746, 0.2139], ["Sr", 0.067, 0.1651, 0.3853], ["O", 0.4324, 0.3893, 0.692], ["O", 0.5096, 0.5065, 0.4188], ["N", 0.7097, 0.3931, 0.7667], ["O", 0.8945, 0.168, 0.3296], ["O", 0.6187, 0.1464, 0.8792], ["N", 0.2757, 0.9891, 0.6694], ["Sr", 0.1275, 0.0565, 0.6149], ["Sr", 0.7071, 0.8924, 0.7966], ["Sr", 0.114, 0.7086, 0.2254], ["N", 0.6401, 0.7126, 0.2828], ["Sr", 0.4781, 0.9397, 0.6633], ["Sr", 0.5355, 0.5576, 0.2073], ["La", 0.756, 0.1403, 0.4385], ["O", 0.232, 0.2574, 0.4602], ["O", 0.6155, 0.69, 0.7341], ["Sr", 0.9089, 0.2259, 0.6208], ["Sr", 0.8204, 0.6635, 0.7588], ["La", 0.7191, 0.4894, 0.4161], ["Sr", 0.2019, 0.3951, 0.6748], ["La", 0.4223, 0.7539, 0.2943], ["O", 0.2162, 0.7196, 0.805], ["O", 0.3544, 0.6521, 0.6597], ["N", 0.5423, 0.3616, 0.2559], ["O", 0.1218, 0.2264, 0.8657], ["Sr", 0.7762, 0.9119, 0.3418], ["O", 0.5761, 0.9335, 0.4751], ["Sr", 0.6201, 0.6618, 0.8938], ["La", 0.2624, 0.4747, 0.4295], ["O", 0.0445, 0.1449, 0.6827], ["N", 0.5965, 0.6991, 0.5502], ["Sr", 0.698, 0.3295, 0.547], ["O", 0.6179, 0.4636, 0.5978], ["N", 0.2983, 0.1737, 0.7934], ["H", 0.3386, 0.6597, 0.1827], ["H", 0.1006, 0.1588, 0.1843], ["H", 0.2348, 0.5079, 0.2045], ["H", 0.6568, 0.0711, 0.2072], ["H", 0.5945, 0.1387, 0.9136], ["H", 0.2095, 0.8762, 0.9143], ["H", 0.1869, 0.8262, 0.8575], ["H", 0.9946, 0.515, 0.8875]]}, "structure_after_r2scan": {"lattice_angstrom": [[10.97, 0.0, 0.0], [-5.485, 9.5, 0.0], [0.0, 0.0, 27.163]], "sites_fractional": [["W", 0.1106, 0.6168, 0.0472], ["S", 0.7755, 0.2813, 0.9904], ["S", 0.7761, 0.2805, 0.1024], ["W", 0.279, 0.9499, 0.0484], ["S", 0.9505, 0.6199, 0.9876], ["S", 0.9514, 0.6166, 0.1077], ["W", 0.1208, 0.1206, 0.0488], ["S", 0.7863, 0.787, 0.9922], ["S", 0.7796, 0.7841, 0.1046], ["W", 0.2766, 0.4418, 0.0476], ["S", 0.9487, 0.1149, 0.9909], ["S", 0.9467, 0.1166, 0.1051], ["W", 0.4508, 0.796, 0.0479], ["S", 0.1143, 0.4499, 0.9895], ["S", 0.1118, 0.4487, 0.1048], ["W", 0.4408, 0.2792, 0.0476], ["S", 0.1127, 0.9508, 0.9909], ["S", 0.1142, 0.9497, 0.1075], ["W", 0.6145, 0.6146, 0.047], ["S", 0.2799, 0.2817, 0.9886], ["S", 0.2828, 0.2846, 0.1077], ["W", 0.7756, 0.9515, 0.0477], ["S", 0.4429, 0.6179, 0.9915], ["S", 0.446, 0.6183, 0.1027], ["W", 0.6034, 0.1036, 0.0474], ["S", 0.2789, 0.7835, 0.9897], ["S", 0.2772, 0.782, 0.1063], ["W", 0.7891, 0.4601, 0.0471], ["S", 0.4422, 0.1144, 0.9894], ["S", 0.4446, 0.1162, 0.1064], ["W", 0.9521, 0.7792, 0.049], ["S", 0.6135, 0.4471, 0.9899], ["S", 0.613, 0.4469, 0.1042], ["W", 0.9481, 0.2836, 0.047], ["S", 0.6147, 0.9492, 0.9871], ["S", 0.6146, 0.9503, 0.1082], ["O", 0.7672, 0.9433, 0.8821], ["O", 0.0129, 0.6686, 0.7217], ["N", 0.827, 0.2076, 0.5268], ["Sr", 0.4221, 0.3977, 0.5361], ["Sr", 0.0106, 0.3024, 0.2539], ["La", 0.8409, 0.6985, 0.564], ["Sr", 0.3973, 0.1982, 0.413], ["O", 0.9009, 0.9611, 0.4215], ["O", 0.9689, 0.3897, 0.6899], ["Sr", 0.1512, 0.9001, 0.3385], ["O", 0.2834, 0.1923, 0.3355], ["Sr", 0.8878, 0.9269, 0.685], ["La", 0.3425, 0.9556, 0.5215], ["O", 0.203, 0.3687, 0.5754], ["O", 0.8184, 0.6842, 0.858], ["O", 0.9593, 0.8751, 0.2888], ["La", 0.5809, 0.6321, 0.6511], ["Sr", 0.3337, 0.1469, 0.2529], ["La", 0.8107, 0.4754, 0.672], ["Sr", 0.7919, 0.1636, 0.7155], ["O", 0.8912, 0.1757, 0.7932], ["O", 0.7632, 0.1737, 0.2254], ["N", 0.4997, 0.4319, 0.868], ["N", 0.277, 0.6566, 0.4794], ["N", 0.219, 0.9171, 0.8755], ["Sr", 0.2528, 0.4989, 0.859], ["O", 0.4842, 0.6976, 0.8334], ["N", 0.8071, 0.5558, 0.4921], ["O", 0.9295, 0.9688, 0.5529], ["La", 0.0237, 0.8365, 0.4574], ["N", 0.6634, 0.2707, 0.4012], ["N", 0.1081, 0.8209, 0.5442], ["La", 0.7012, 0.9604, 0.5565], ["O", 0.3899, 0.173, 0.559], ["O", 0.543, 0.966, 0.7627], ["La", 0.4871, 0.4695, 0.7806], ["O", 0.916, 0.4915, 0.5954], ["La", 0.7516, 0.3976, 0.2056], ["O", 0.1228, 0.1609, 0.2177], ["N", 0.9186, 0.4808, 0.2676], ["La", 0.7266, 0.4441, 0.8651], ["O", 0.9904, 0.4532, 0.8693], ["O", 0.8325, 0.6585, 0.2066], ["N", 0.2925, 0.5762, 0.2141], ["O", 0.5769, 0.9415, 0.3446], ["Sr", 0.978, 0.9251, 0.8741], ["N", 0.2819, 0.5775, 0.3467], ["Sr", 0.0194, 0.4856, 0.3571], ["Sr", 0.3931, 0.7095, 0.7506], ["Sr", 0.0197, 0.5187, 0.5093], ["Sr", 0.403, 0.8473, 0.4126], ["O", 0.2383, 0.4474, 0.7716], ["Sr", 0.1336, 0.725, 0.6422], ["N", 0.2908, 0.8793, 0.2687], ["Sr", 0.4396, 0.8939, 0.8512], ["O", 0.4664, 0.9057, 0.5766], ["La", 0.8101, 0.6338, 0.2931], ["Sr", 0.4405, 0.4677, 0.3248], ["O", 0.7429, 0.0084, 0.6441], ["Sr", 0.0247, 0.4982, 0.7746], ["Sr", 0.5365, 0.1832, 0.7653], ["Sr", 0.4323, 0.241, 0.6512], ["Sr", 0.6728, 0.1798, 0.3152], ["N", 0.2441, 0.9468, 0.4317], ["Sr", 0.8909, 0.1943, 0.8804], ["O", 0.0319, 0.3434, 0.4338], ["Sr", 0.187, 0.8983, 0.7597], ["La", 0.3319, 0.1972, 0.8751], ["Sr", 0.659, 0.7615, 0.4595], ["O", 0.9462, 0.6707, 0.375], ["O", 0.8369, 0.7107, 0.6498], ["O", 0.9733, 0.9394, 0.7775], ["La", 0.1102, 0.1898, 0.7727], ["Sr", 0.0557, 0.1952, 0.5058], ["Sr", 0.3552, 0.6551, 0.5653], ["O", 0.6322, 0.2301, 0.6783], ["Sr", 0.9203, 0.9112, 0.2083], ["Sr", 0.0837, 0.1809, 0.3813], ["O", 0.4347, 0.4337, 0.6938], ["O", 0.5358, 0.5421, 0.41], ["N", 0.7094, 0.4322, 0.7824], ["O", 0.909, 0.197, 0.3309], ["O", 0.5756, 0.1668, 0.8687], ["N", 0.2655, 0.9729, 0.6711], ["Sr", 0.1445, 0.0437, 0.6007], ["Sr", 0.7198, 0.9098, 0.7973], ["Sr", 0.1109, 0.6868, 0.2179], ["N", 0.6203, 0.7048, 0.2816], ["Sr", 0.4914, 0.9551, 0.6613], ["Sr", 0.5655, 0.5798, 0.2032], ["La", 0.7747, 0.1591, 0.4381], ["O", 0.2688, 0.284, 0.4593], ["O", 0.6474, 0.7205, 0.7327], ["Sr", 0.9529, 0.2667, 0.6113], ["Sr", 0.8388, 0.6884, 0.7674], ["La", 0.7298, 0.5029, 0.4148], ["Sr", 0.213, 0.4187, 0.6758], ["La", 0.4205, 0.7625, 0.2895], ["O", 0.229, 0.7196, 0.8071], ["O", 0.3542, 0.6771, 0.6589], ["N", 0.5697, 0.3811, 0.2502], ["O", 0.1238, 0.2128, 0.8657], ["Sr", 0.785, 0.9252, 0.3354], ["O", 0.6031, 0.9429, 0.4686], ["Sr", 0.6223, 0.6878, 0.8975], ["La", 0.2895, 0.5008, 0.4304], ["O", 0.0672, 0.1627, 0.6766], ["N", 0.6056, 0.7012, 0.5533], ["Sr", 0.6867, 0.3253, 0.5521], ["O", 0.6131, 0.4568, 0.607], ["N", 0.3308, 0.1989, 0.7919], ["H", 0.3215, 0.6356, 0.1825], ["H", 0.1542, 0.1983, 0.1849], ["H", 0.2663, 0.4799, 0.1996], ["H", 0.7102, 0.1004, 0.2018], ["H", 0.5696, 0.146, 0.9038], ["H", 0.2101, 0.8972, 0.9125], ["H", 0.1845, 0.8199, 0.8595], ["H", 0.0271, 0.5465, 0.8827]]}, "definitions": "The barrier for holes is the channel's valence edge less the insulator's, and that for electrons is the insulator's conduction edge less the channel's. By our own rule, the glass's valence edge passes over one filled level for every 20 anions, which in oxides usually puts it 0.2 to 0.7 eV under the highest, and with nitrogen can put it further. Its conduction edge passes over up to as many empty levels that are spread over fewer than ten atoms.", "notes_on_the_results": {"caveats": ["Half or more of this design's stacks partly crystallised, so its mean barriers aren't those of a wholly amorphous insulator."], "why_null": "Most of this design's stacks have no gap, so charge can cross their interfaces and pin the line-up. The mean barriers are left null, as are those of each stack with no gap."}, "run_times": ["r²SCAN and HSE06 on the channel in our DFT code, 2 runs (3 to 12 atoms): 22 to 28 s each on 16 vCPUs (AMD EPYC, Intel Xeon).", "melt, quench and vibrations of the glass with PET-MAD, 6 runs (100 atoms): 1,282 to 2,159 s each on 4 vCPUs (AMD EPYC).", "r²SCAN relaxation of the glass in our DFT code, 6 runs (100 atoms): 199 to 1,052 s each on 16 vCPUs (AMD EPYC, Intel Xeon).", "levels of the glass in our DFT code, once with HSE06 and twice with dielectric-dependent PBE0, 6 runs (100 atoms): 358 to 987 s each on 16 vCPUs (AMD EPYC, Intel Xeon).", "melt and quench of the film with PET-MAD, 16 runs (119 atoms): 1,651 to 2,405 s each on 4 vCPUs (AMD EPYC).", "relaxation of the sheet on the film with PET-MAD and D3, 16 runs (155 atoms): 292 to 1,172 s each on 4 vCPUs (AMD EPYC).", "r²SCAN+rVV10 relaxation of the stack in our DFT code, 16 runs (155 atoms): 101 to 219 s each on 16 vCPUs (AMD EPYC, Intel Xeon)."]}